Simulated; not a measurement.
{"formula": "YScCuAg", "space_group": "P4mm", "property": "relaxed structure and formation energy", "method": {"name": "r²SCAN", "program": "dft", "known_error": "On alloys and other crystals with few anions or none in our tests, it missed measured formation enthalpies by 0.05 eV per atom and volumes by 1.5% on average. Its competing phases and elements may have used any of our builds. Put on one zero, their energies agreed within 0.13 meV per atom in nine of ten, but about one magnetic run in fifty ended in another state."}, "notes": ["A learned potential took the relaxation's first steps, and DFT finished it. No distortion of lower symmetry was looked for, except any that an order of spins or orbitals brings, so the crystal may be unstable against one.", "The hull is built from a list of measured and predicted phases of these elements, in the same method. Most of those were relaxed by a learned potential and then loosely by DFT, which in a few left the potential's cell as it was.", "In our tests the cohesive energies of 22 transition metals missed by 0.4 eV per atom on average, and a compound carries its elements' errors in proportion.", "The states at the Fermi level are averaged over about 0.1 eV.", "Our list of phases has no other structure of this formula, so none was compared."], "structure": {"cell": {"a": 3.408, "c": 6.977}, "sites": [["Y", "1a", 0, 0, 0], ["Sc", "1a", 0, 0, 0.4688], ["Cu", "1b", 0.5, 0.5, 0.2659], ["Ag", "1b", 0.5, 0.5, 0.7069]], "relaxed_in": "r²SCAN", "before_relaxation": {"source": "a calculated one from the Alexandria database", "space_group": "P4mm", "cell": {"a": 3.436, "c": 7.007}, "sites": [["Y", "1a", 0, 0, 0], ["Sc", "1a", 0, 0, 0.4717], ["Cu", "1b", 0.5, 0.5, 0.2648], ["Ag", "1b", 0.5, 0.5, 0.7105]]}}, "values": {"formation_energy_eV_per_atom": -0.26, "energy_above_hull_meV_per_atom": 36, "cohesive_energy_eV_per_atom": 3.99, "band_gap_eV": 0.0, "states_at_fermi_level_per_eV_per_atom": 0.61, "unenhanced_sommerfeld_coefficient_mJ_per_K2_per_mol_of_atoms": 1.43, "density_g_per_cm3": 6.25, "volume_Å3_per_atom": 20.26, "magnetic_order": "none", "dimensions_of_bonding": 3, "is_polar": true, "nearest_neighbours_Å": {"Sc–Cu": 2.8, "Sc–Ag": 2.93, "Y–Cu": 3.04}, "neighbours": {"Y": "4 Cu at 3.04 Å, 4 Ag at 3.16 Å, 1 Sc at 3.27 Å and 4 Y at 3.41 Å", "Sc": "4 Cu at 2.80 Å, 4 Ag at 2.93 Å, 1 Y at 3.27 Å and 4 Sc at 3.41 Å", "Cu": "4 Sc at 2.80 Å, 4 Y at 3.04 Å and 1 Ag at 3.08 Å", "Ag": "4 Sc at 2.93 Å, 1 Cu at 3.08 Å, 4 Y at 3.16 Å and 4 Ag at 3.41 Å"}, "shortest_distances_of_other_pairs_Å": {"Cu–Cu": 3.41}, "lowest_mixture_of_other_formulas": [{"formula": "YAg", "space_group": "Pm-3m", "share_of_atoms": 0.5, "formation_energy_eV_per_atom": -0.323, "structure_is_from": "the Materials Project"}, {"formula": "ScCu", "space_group": "Pm-3m", "share_of_atoms": 0.5, "formation_energy_eV_per_atom": -0.27, "structure_is_from": "the Materials Project"}], "energy_above_that_mixture_meV_per_atom": 36}, "notes_on_the_results": {"notes": ["The formation energy is relative to hcp Y (ferromagnetic in r²SCAN, unlike the real metal; the moments lower that metal by about 40 meV per Y atom), hcp Sc (ferromagnetic in r²SCAN, unlike the real metal; the moments lower that metal by about 40 meV per Sc atom), fcc Cu and fcc Ag.", "No lower state came from starting with parallel or opposed spins."]}, "run_times": {"relaxation_and_ground_state": ["The learned potential PET-MAD, first guess at the structure, which DFT may not use (4 atoms): 16 s on 4 vCPUs (AMD EPYC).", "r²SCAN single point, 10 runs: from 6 s (4 atoms, 384 k-points, spin-polarised, light settings) to 26 s (8 atoms, 192 k-points, spin-polarised, light settings) on 4 vCPUs (AMD EPYC), summing to 2.1 min.", "r²SCAN relaxation (4 atoms, 486 k-points, 4 steps): 8 s on 4 vCPUs (AMD EPYC).", "r²SCAN relaxation (4 atoms, 2,700 k-points, 5 steps): 10 s on 16 vCPUs (AMD EPYC).", "r²SCAN single point with band energies (4 atoms, 512 k-points, bands at 256 k-points): 18 s on 4 vCPUs (AMD EPYC).", "Together these used 14 vCPU-minutes."]}}